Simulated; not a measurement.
{"formula": "Sc3AgZn2", "space_group": "P4/mmm", "property": "optical response and colour of a metal", "method": {"name": "r²SCAN", "program": "dft", "known_error": "In our tests on 21 metals, its reflectance near 633 nm missed the measured one by 4 percentage points in the median, but by 19 to 28 in copper, TiN and AuAl₂, and in an earlier test by 38 in VN."}, "notes": ["The spectrum is that of independent particles, without local fields or spin–orbit coupling. The free electrons' damping isn't calculated, but taken as 0.1 eV. The transitions between bands are smeared by 0.1 eV, and their lifetimes, which would smooth peaks and dips, are left out.", "A reflectance is a flat surface's at normal incidence, and the colour is that of its mirror reflection in daylight. They and ε are means over polarisations. The film is free-standing and has that mean ε, and the sunlight is AM1.5G. The sphere is far smaller than the wavelength, and a value for a range is a mean over photon energy.", "The lowest plasmon is taken as the first energy at which ε₁ rises through zero with an ε₂ under 2, or under 5 if that zero is sharp. The strongest peak of energy loss can lie far higher. Over 8 eV ε₁ often grazes zero, so the plasmon can be many eV wide, and another zero could have counted. Its energy hasn't been tested against measurement."], "values": {"unscreened_plasma_energy_of_free_electrons_eV": 4.19, "least_unscreened_plasma_energy_over_polarisations_eV": 3.94, "polarisation_of_plasmon_and_onset": "none, as they are those of the mean ε", "lowest_plasmon_eV": 12.64, "interband_onset_eV": null, "reflectance_percent": {"450 nm": 45, "550 nm": 45, "633 nm": 49, "650 nm": 49}, "permittivity_at_633_nm": {"ε1": -0.56, "ε2": 14}, "interband_ε2": {"0.5 eV": 45, "0.75 eV": 28, "1 eV": 17, "1.25 eV": 15, "1.5 eV": 16, "2 eV": 14, "3 eV": 9.3, "5 eV": 7.2}, "plasmonic_quality_−ε1/ε2_at_633_nm": 0.04, "colour_CIELAB": {"L*": 74, "a*": 3, "b*": 2, "C*": 4}, "sunlight_absorbed_by_an_opaque_piece_percent": 46, "daylight_through_a_10_nm_film_percent": 35, "width_of_hyperbolic_range_eV": 0.0, "absorption_of_a_small_sphere_in_water_um2_per_um3": {"400 to 700 nm": 21, "700 to 1350 nm": 8.4}, "mean_interband_ε2_from_800_to_2500_nm": 22}, "structure": {"cell": {"a": 3.353, "c": 10.109}, "sites": [["Sc", "1a", 0, 0, 0], ["Sc", "2g", 0, 0, 0.3265], ["Ag", "1d", 0.5, 0.5, 0.5], ["Zn", "2h", 0.5, 0.5, 0.1611]], "relaxed_in": "r²SCAN", "starting_structure": "a calculated one from the Alexandria database"}, "ground_state": {"method": "r²SCAN", "program": "dft", "energy_above_hull_meV_per_atom": 0, "magnetic_order": "none"}, "notes_on_the_results": {"notes": ["The free electrons' plasma energy is 4.19 eV (4.3 across c and 3.9 along c). The mean ε₁ first rises through zero at 2.30 eV, but with an ε₂ of 11 that is too damped to count as a plasmon. The lowest zero that is sharp, or has little loss, is the plasmon at 12.64 eV.", "Up to 8 eV, the mean ε₂ of the transitions between bands has a local peak of 11 at 6.0 eV. It is already over 1 at 0.3 eV, the lowest energy that is looked at, so no onset is given. A clear window, in which it stays under 1 just above the plasmon, is looked for only where the plasmon lies under 5 eV.", "The absorption of a small sphere of it in water has no strong, clear peak between 0.5 and 5 eV, but rises to 54 μm² per μm³ by 5 eV. The sphere's plasmon needs ε₁ near −3.5 and a small ε₂.", "From 3.17 eV to 3.42 eV, ε₁ is negative for one polarisation and positive for another, and that is the widest of several such stretches. But to count as hyperbolic it has to be larger in size than ε₂ in both, and no such range is 0.05 eV wide. Within that stretch it comes nearest at 3.31 eV, where ε is −0.30 + 8.2i across c and 0.29 + 8.2i along c."]}, "run_times": {"this_property": ["r²SCAN single point with independent-particle optics (6 atoms, 486 k-points, 89 bands, k·p interpolation between the k-points): 49 s on 4 vCPUs (AMD EPYC)."]}}